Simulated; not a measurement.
{"formula": "P2O5", "space_group": "Pnma", "property": "point defect", "of": {"defect": "N on O's site", "site": ["O", "4c", 0.2257, 0.25, 0.0146]}, "method": {"name": "HSE06 supercell at one k-point, with the atoms held where r²SCAN+rVV10 left them after a search in PBEsol, and corrected for its size", "program": "VASP 6.6.1, with our DFT code for the band gap and the permittivities, and pydefect 0.10.1 for the correction"}, "notes": ["Each charge's spin was chosen at a k-point that splits degenerate levels, and in PBEsol unless another came close there, so a higher one may be the true one. Only the nearest neighbours are listed, so longer bonds may be left out.", "The remaining notes are on the crystal's structure and ground state.", "The gap in r²SCAN+rVV10 is typically 20 to 30% too narrow, by our tests."], "caution": "Some of these results are doubtful; see the notes after them.", "structure": {"cell": {"a": 9.1, "b": 4.899, "c": 7.108}, "sites": [["P", "4c", 0.0943, 0.25, 0.1581], ["P", "4c", 0.2619, 0.25, 0.7972], ["O", "4c", 0.1425, 0.25, 0.6635], ["O", "4c", 0.2257, 0.25, 0.0146], ["O", "4c", 0.4443, 0.25, 0.4133], ["O", "8d", 0.1299, 0.0017, 0.2905]], "relaxed_in": "r²SCAN+rVV10", "starting_structure": "a measured one from the Crystallography Open Database"}, "values": {"host_band_gap_eV": 7.43, "stable_charges": null, "transition_levels": [{"charges": "+1/0", "above_valence_band_eV": null, "below_conduction_band_eV": null}, {"charges": "0/-1", "above_valence_band_eV": 2.12, "below_conduction_band_eV": 5.31}]}, "ground_state": {"method": "r²SCAN+rVV10", "program": "our DFT code", "energy_above_hull_meV_per_atom": 0, "magnetic_order": "none"}, "notes_on_the_results": {"notes": ["Charges from +1 to −1 were calculated, in a supercell of 112 atoms whose images lie 11.5 Å apart. There, at one mean-value k-point, away from Γ, VASP relaxed eleven defect structures with PBEsol, and then, with r²SCAN+rVV10, the best at each charge that the defect held. A relaxation stops, often at its first step in the second functional, once it is predicted to gain under 4 meV more in the first or 8 meV in the second, and that gain is counted. One that runs out of steps may have up to 50 meV left. The size correction (after Kumagai and Oba) uses a static permittivity of 4.0 to 7.3 by axis. Of three sites it is on the one that is lowest at a charge of −1, by 0.09 and 2.57 eV in PBEsol. Its other charges were started only there, and on another site its levels may differ. Of the four sites that O has, only three were calculated.", "VASP then ran HSE06 on three of the defect's structures and on the perfect cell, with the atoms held. Those are the states that were stable in r²SCAN or might become so, and the hybrid hasn't tested any other charge. The valence-band top is the perfect cell's highest level, moved by r²SCAN's step from its k-point to the true top, and the gap of 7.4 eV is HSE06's by our DFT code.", "The study in r²SCAN has these doubts. At a charge of +1, but for the move of the valence-band top to HSE06's, holes are bound hardly more deeply than in the perfect crystal, if at all, and may lie on the host. So that charge isn't counted. Whether a charge more positive than 0 is stable isn't known, since that turns on an energy that this method can't give. The hybrid ran only on its structures, so a level beside a charge of +1 isn't settled here either.", "As the Fermi level rises through the gap, the defect's charge seems to go from +1 to 0, then −1. (+1/0) isn't settled, and came out 0.31 eV above the valence-band top and 7.13 eV below the conduction-band bottom. (0/−1) lies 2.12 eV above the valence-band top and 5.31 eV below the conduction-band bottom.", "Counting from the valence-band top, the study from r²SCAN+rVV10's energies, in the same gap, has (+1/0) at 0.66 eV; (0/−1) at 2.30 eV. Not all of that study's levels are settled.", "At a charge of −1, it has 2 P at 1.54 Å, where O had 2 P at 1.58 Å. At a charge of 0, with one unpaired electron and 79% of the atoms' spin on one N and one O, it has 2 P at 1.58 Å, where O had 2 P at 1.58 Å. At a charge of +1, with two unpaired electrons and 58% of the atoms' spin on one N, it has 2 P at 1.66 Å, where O had 2 P at 1.58 Å.", "At a charge of +1, HSE06 leaves a force of 1.5 eV/Å, net of any in the perfect cell, on an atom, so that state might gain up to some tenths of an eV by relaxing.", "HSE06 often makes so wide a gap too narrow, by a few tenths of an eV or, in the widest, by over 2 eV, so levels may lie further from one edge or both than is given, and one just inside the true gap may be missed."], "on_the_method": {"known_error": "Only two deep acceptors' levels were checked, which were 0.06 and 0.13 eV deeper than measured."}}, "run_times": {"this_property": ["Our DFT code, r²SCAN single point, 2 runs (28 atoms): 11 s (36 k-points) and 23 s (120 k-points) on 4 vCPUs (Intel Xeon 6975P-C).", "Our DFT code, r²SCAN single point with band energies, 3 runs (28 atoms): from 11 s (72 k-points, bands at 4 k-points) to 34 s (36 k-points, bands at 65 k-points) on 4 vCPUs, summing to 62 s.", "Our DFT code, HSE06 single point with band energies (28 atoms, 16 k-points, bands at 2 k-points): 65 s on 16 vCPUs (AMD EPYC).", "Our DFT code, r²SCAN DFPT Γ-point phonons, permittivity and Born charges with their ground state (28 atoms, 36 k-points, further k-points of its own for the field's response): 40 s on 16 vCPUs (AMD EPYC).", "pydefect, finite-size charge corrections, 13 runs: 2 to 4 s each on 4 vCPUs (AMD EPYC), summing to 38 s.", "Its runs, timed or not, include those on the perfect crystal, and the semilocal search for the defect's structures."]}}